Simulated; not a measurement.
{"formula": "K4CoP2S8", "space_group": "P-1", "property": "electric field gradients and quadrupole couplings", "method": {"name": "r²SCAN+rVV10", "program": "dft", "known_error": "In our tests on 74 crystals, none a known magnet or with a U, 83 quadrupole couplings lay typically 10% from the measured ones, but small ones can be far off, and in four salts with nearly degenerate d orbitals Fe's Mössbauer splittings were mostly 1.6 to 3 times too large."}, "notes": ["The gradients are for atoms at rest. Vzz is the tensor's principal value of largest size. A coupling is the size of eQVzz/h, for the isotope's tabulated quadrupole moment Q (Stone, IAEA, INDC(NDS)-0833, 2021). A site's number counts its element's sites in the structure's order.", "The gradients are those of the magnetic state, whose order, uneven filling of the orbitals or slight distortion can give a site a gradient or an asymmetry that the structure's symmetry forbids. Where it makes a site's atoms differ, the largest is given. An NQR line leaves out the hyperfine field of that order, which would split it.", "The remaining notes are on the crystal's structure and ground state.", "Without a U, the gap in r²SCAN+rVV10 of a compound with moments on an open d shell can be several times too narrow.", "r²SCAN+rVV10 can choose the wrong magnetic order, or give one to a crystal that really has none."], "caution": "Some of these results are doubtful; see the notes after them.", "values": {"sites": {"K1": {"Vzz_1e21_V_per_m2": 1.71, "asymmetry": 0.41, "isotope": "39K", "quadrupole_coupling_size_MHz": 2.5, "highest_NQR_line_MHz": 1.28}, "K2": {"Vzz_1e21_V_per_m2": 1.13, "asymmetry": 0.54, "isotope": "39K", "quadrupole_coupling_size_MHz": 1.64, "highest_NQR_line_MHz": 0.861}, "Co": {"Vzz_1e21_V_per_m2": 9.8, "asymmetry": 0.43, "Vzz_axis": "at 20° to its shortest bond (to S)", "isotope": "59Co", "quadrupole_coupling_size_MHz": 99.5, "highest_NQR_line_MHz": 20.9}, "P": {"Vzz_1e21_V_per_m2": -2.09, "asymmetry": 0.94}, "S1": {"Vzz_1e21_V_per_m2": 16.6, "asymmetry": 0.72, "isotope": "33S", "quadrupole_coupling_size_MHz": 27.8, "highest_NQR_line_MHz": 15.1}, "S2": {"Vzz_1e21_V_per_m2": 19.2, "asymmetry": 0.23, "isotope": "33S", "quadrupole_coupling_size_MHz": 32.3, "highest_NQR_line_MHz": 16.3}, "S3": {"Vzz_1e21_V_per_m2": 18.0, "asymmetry": 0.16, "isotope": "33S", "quadrupole_coupling_size_MHz": 30.2, "highest_NQR_line_MHz": 15.1}, "S4": {"Vzz_1e21_V_per_m2": 15.4, "asymmetry": 0.66, "isotope": "33S", "quadrupole_coupling_size_MHz": 25.8, "highest_NQR_line_MHz": 13.8}}}, "structure": {"cell": {"a": 6.371, "b": 6.788, "c": 8.902, "alpha": 87.28, "beta": 79.76, "gamma": 83.49}, "sites": [["K", "2i", 0.2604, 0.7737, 0.5104], ["K", "2i", 0.2973, 0.3306, 0.138], ["Co", "1a", 0, 0, 0], ["P", "2i", 0.1654, 0.2673, 0.7376], ["S", "2i", 0.1424, 0.8083, 0.1776], ["S", "2i", 0.2188, 0.5288, 0.8134], ["S", "2i", 0.2371, 0.2537, 0.5074], ["S", "2i", 0.3169, 0.0346, 0.854]], "relaxed_in": "r²SCAN+rVV10", "starting_structure": "a calculated one from the Open Quantum Materials Database"}, "ground_state": {"method": "r²SCAN+rVV10", "program": "dft", "energy_above_hull_meV_per_atom": 34, "magnetic_order": "antiferromagnetic", "kind_of_order_is_decided_in_this_method": false}, "notes_on_the_results": {"notes": ["By Löwdin's projections, Co's d orbitals hold 7.75 electrons, and dxy + dx²−y² − (dxz + dyz)/2 − dz² is +0.54, with z along the axis of Vzz. These counts move charge from anions to cations, so they compare only between sites with like neighbours, and to about 0.03 electron. A positive imbalance makes Vzz more positive, but uneven p orbitals, which aren't counted, often outweigh it.", "Where the asymmetry is near 1, Vzz's sign and axis say little.", "The remaining notes are on the crystal's structure and ground state.", "The magnetic order is undecided, since the lowest states are too close to rank with confidence.", "The gap depends on the order: in r²SCAN+rVV10 and on the same k-points, another state, with a net moment of 1.0 μB per formula unit, has a gap that is 0.11 eV narrower."]}, "run_times": {"this_property": ["r²SCAN+rVV10 single point with electric field gradients (30 atoms, 60 k-points, spin-polarised): 3.8 min on 16 vCPUs (Intel Xeon).", "r²SCAN+rVV10 single point (30 atoms, 60 k-points, spin-polarised): 4.0 min on 16 vCPUs (Intel Xeon).", "Together these used 2.1 vCPU-hours."]}}